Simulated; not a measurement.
{"formula": "TaNS", "space_group": "R-3m", "property": "band gap", "method": {"name": "HSE06, without phonons or spin–orbit coupling, but for the values that name the coupling", "program": "dft", "known_error": "In our tests on 150 semiconductors to which it gave 1 to 4 eV, HSE06 missed the measured gap by 0.3 eV on average, and was up to about 1 eV too narrow in ionic ones."}, "notes": ["The change that spin–orbit coupling makes to the gap is from HSE06 made self-consistent with it.", "In our tests on 16 gaps under 4 eV, HSE06 with the coupling was 0.2 eV narrower than measured on average, and it can be 1 eV narrower in an ionic crystal.", "Coordinates of k are in the reciprocal axes of the conventional cell."], "caution": "The crystal's structure or ground state is in some doubt; see the notes after the results.", "structure": {"cell": {"a": 3.433, "c": 27.318}, "sites": [["Ta", "6c", 0, 0, 0.217], ["N", "6c", 0, 0, 0.1384], ["S", "6c", 0, 0, 0.391]], "relaxed_in": "r²SCAN+rVV10", "starting_structure": "a calculated one from the Alexandria database"}, "values": {"band_gap_eV": 1.53, "gap_type": "direct", "valence_top_at": "zone-boundary point k = (0, 0, 1.5)", "conduction_bottom_at": "zone-boundary point k = (0, 0, 1.5)", "least_direct_gap_eV": 1.53, "band_gap_with_spin_orbit_eV": 1.42, "least_direct_gap_with_spin_orbit_eV": 1.42}, "ground_state": {"method": "r²SCAN+rVV10", "program": "dft", "energy_above_hull_meV_per_atom": 0, "band_gap_eV": 1.03, "band_gap_with_spin_orbit_eV": 0.95, "magnetic_order": "none"}, "notes_on_the_results": {"notes": ["The remaining notes are on the crystal's structure and ground state.", "The crystal's relaxation moved far from the starting structure."]}, "run_times": {"this_property": ["HSE06 single point with band energies (6 atoms, 169 k-points, bands at 3 k-points): 14 s on 16 vCPUs (AMD EPYC).", "HSE06 single point with band energies (6 atoms, 49 k-points, bands at 1 k-point): 6 s on 16 vCPUs (AMD EPYC).", "HSE06+SOC single point with band energies (6 atoms, 49 k-points, bands at 1 k-point): 22 s on 16 vCPUs (AMD EPYC).", "Together these used 11 vCPU-minutes."]}}